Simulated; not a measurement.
{"formula": "Nb6PdSn", "space_group": "Cmmm", "property": "Mössbauer parameters", "of": {"nucleus": "119Sn"}, "method": {"name": "r²SCAN", "program": "dft", "known_error": "In our tests its isomer shifts missed 27 measured ones by 0.12 mm/s on average, and its splittings were typically a quarter off, and too large for tin(II)."}, "notes": ["The parameters are for atoms at rest. Velocities are for the γ ray of 23.87 keV. The splitting has the sign of eQVzz, for the excited level's tabulated quadrupole moment Q of −132 mb (Stone, IAEA, INDC(NDS)-0833, 2021).", "The isomer shift is against CaSnO₃ or SnO₂, from the density at the nucleus by a straight line that is fitted to the measured shifts of 27 sites. How well it ranks similar crystals hasn't been tested.", "Spin–orbit coupling is left out, which can move the gradients at and beside Sn. In our tests it moved some heavy elements' by next to nothing, and Bi's in Bi₂Se₃ by over half."], "structure": {"cell": {"a": 7.162, "b": 8.928, "c": 4.477}, "sites": [["Nb", "4e", 0.25, 0.25, 0], ["Nb", "4h", 0.2345, 0, 0.5], ["Nb", "4j", 0, 0.2566, 0.5], ["Pd", "2a", 0, 0, 0], ["Sn", "2b", 0.5, 0, 0]], "relaxed_in": "r²SCAN", "starting_structure": "a calculated one from the Alexandria database"}, "values": {"sites": {"Sn": {"isomer_shift_mm_per_s": 1.45, "quadrupole_splitting_mm_per_s": -0.36, "Vzz_1e21_V_per_m2": 4.28, "asymmetry": 0.19, "Vzz_axis": "along c"}}}, "ground_state": {"method": "r²SCAN", "program": "dft", "energy_above_hull_meV_per_atom": 69, "magnetic_order": "none"}, "notes_on_the_results": {"notes": ["By Löwdin's projections, Sn's valence shell holds 1.19 s and 3.07 p electrons, of which the p orbital along the axis of Vzz holds 1.01 electrons, and the two across it 1.03 each on average. These counts move charge from anions to cations, so they compare only between sites with like neighbours, and to about 0.03 electron. In our tests an imbalance of under 0.2 electron followed the gradient poorly. In a few test crystals an s electron was worth about +3.6 mm/s of shift, and a p electron −0.4."]}, "run_times": {"this_property": ["r²SCAN single point with electric field gradients, 2 runs (8 atoms): 14 s (1,296 k-points) and 25 s (2,744 k-points) on 16 vCPUs (AMD EPYC).", "r²SCAN single point (8 atoms, 588 k-points): 29 s on 4 vCPUs (AMD EPYC).", "Together these used 12 vCPU-minutes."]}}